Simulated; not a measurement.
{"formula": "LiBa2Pd4Bi3", "space_group": "P-4m2", "property": "orbital make-up of the electronic states", "method": {"name": "r²SCAN+rVV10, with Löwdin's projections of the states", "program": "our DFT code", "known_error": "In our tests on 61 crystals, our DFT code and VASP agreed within 0.05 eV on a centre and 1 point on a share nine times in ten, but another choice of orbitals often changes a share by 10 to 60% of itself, and typically moves a centre by 0.1 eV, or by 0.3 for an early metal's d and 0.7 for a metal's p."}, "notes": ["Our DFT code projects the states on free atoms' orbitals, made orthogonal by Löwdin's method, and our own script averages over energy, so counts and shares are approximate.", "A shell's centre is the mean energy of the middle 80% of its filled states, over all its element's atoms, and its marks are the means around their 10% and 90% points. Its count includes its share of the bonds, so a formally empty shell has one too.", "Energies are from the Fermi level, and states are counted down to −12 eV, or −17 for Ba 5p, Bi 6s and Bi 6p. A shell may have gaps between its marks, so its centre is a mean and needn't be a level. Weight in a distant band can pull a mark far out, and the centre too.", "Densities of states are of both spins, and are converged to about 5%, except beside narrow peaks and in dips. Those at the Fermi level are averaged over about 0.1 eV, so beside a steep edge they take in its tail.", "The rest of the states lies in shells that aren't named, such as most elements' outer s, or in no orbital, as between the atoms. Most metals' empty p shells aren't projected on, so their neighbours' counts and shares take in part of that weight.", "The empty d shell of Ba is projected on for the shares, and not for the counts.", "The d shell of Ba is wide enough to take in part of the neighbours' states, so its weight at the Fermi level can be too high.", "These states are calculated without spin–orbit coupling, which would split Ba 5p and Bi 6p."], "structure": {"cell": {"a": 4.766, "c": 10.943}, "sites": [["Li", "1a", 0, 0, 0], ["Ba", "2g", 0, 0.5, 0.2524], ["Pd", "1c", 0.5, 0.5, 0.5], ["Pd", "1d", 0, 0, 0.5], ["Pd", "2g", 0, 0.5, 0.8777], ["Bi", "1b", 0.5, 0.5, 0], ["Bi", "2g", 0, 0.5, 0.6273]], "relaxed_in": "r²SCAN+rVV10", "starting_structure": "a calculated one from the Alexandria database"}, "values": {"filled_shells": {"Ba 5p": {"electrons_per_atom": 6.0, "centre_eV": -13.64, "lower_mark_eV": -13.8, "upper_mark_eV": -13.0}, "Pd 4d": {"electrons_per_atom": 9.5, "centre_eV": -2.82, "lower_mark_eV": -4.0, "upper_mark_eV": -1.6}, "Bi 6s": {"electrons_per_atom": 1.7, "centre_eV": -11.14, "lower_mark_eV": -11.8, "upper_mark_eV": -7.0}, "Bi 6p": {"electrons_per_atom": 3.8, "centre_eV": -2.79, "lower_mark_eV": -4.6, "upper_mark_eV": -0.4}}, "states_at_the_fermi_level_per_eV_per_atom": 0.44, "mean_states_per_eV_per_atom_in_ranges_from_the_fermi_level": {"−1.5 to 0 eV": 0.56, "−0.3 to 0 eV": 0.48, "0 to 0.3 eV": 0.45, "0 to 1.5 eV": 0.36}, "shares_at_the_fermi_level_percent": {"Bi 6p": 40, "Pd 4d": 27, "Ba 5d": 20, "Bi 6s": 2, "the rest": 11}, "states_at_the_fermi_level_per_eV_per_atom_of_its_element": {"Ba 5d": 0.45, "Pd 4d": 0.3, "Bi 6s": 0.024, "Bi 6p": 0.59}}, "ground_state": {"method": "r²SCAN+rVV10", "program": "our DFT code", "energy_above_hull_meV_per_atom": 11, "magnetic_order": "none"}, "notes_on_the_results": {"notes": ["Within 1.5 eV of the Fermi level the density of states, per eV and atom and averaged over about 0.1 eV, is highest (0.72) at −0.95 eV. It stays above half of that from −1.53 to +0.28 eV, which reaches beyond those 1.5 eV. Within 1.5 eV of the Fermi level it is lowest (0.31) at +1.05 eV."]}, "run_times": {"this_property": ["Our DFT code, r²SCAN+rVV10 single point with density of states, 2 runs (10 atoms, 256 k-points, 1,176-point k-mesh for the density of states): 64 to 83 s each on 16 vCPUs (Intel Xeon).", "Of these, the runs added for the analysis of the shells (methods run: r²SCAN+rVV10) used 17 vCPU-minutes.", "Of these, the runs added for the analysis of the Fermi level (methods run: r²SCAN+rVV10) used 22 vCPU-minutes.", "A calculation may also rest on runs that weren't added for it."]}}